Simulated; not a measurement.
{"formula": "Ca2SbO2Se2", "space_group": "C2/m", "property": "plasma frequency and Fermi velocity", "method": {"name": "r²SCAN", "program": "The DFT code and BoltzTraP2 26.3.1", "known_error": "In our tests on 28 metals, its plasma frequencies missed the measured ones by 13% in the median and were mostly too high, most of all in the magnets Fe and FeSn, at 1.7 and 2.6 times the measured."}, "notes": ["BoltzTraP2 interpolated the bands from 1113 irreducible k-points. The sums over the Fermi surface are at 300 K, without spin–orbit coupling. The plasma frequency is Drude's, unscreened. All electrons are taken to have one mean free path λ, which isn't calculated. Correlations that make electrons heavier are left out."], "caution": "Some of these results are doubtful; see the notes after them.", "values": {"plasma_frequency_eV": 2.2, "rms_fermi_velocity_1e5_m_per_s": 4.35, "resistivity_times_mean_free_path_1e-16_ohm_m2": 44.9, "lowest_plasma_frequency_eV": 0.39, "highest_plasma_frequency_eV": 3.43, "resistivity_times_mean_free_path_along_best_axis_1e-16_ohm_m2": 18.8, "resistivity_times_mean_free_path_along_worst_axis_1e-16_ohm_m2": null}, "structure": {"cell": {"a": 12.221, "b": 3.776, "c": 7.177, "beta": 121.93}, "sites": [["Ca", "4i", 0.1959, 0, 0.7611], ["Sb", "2a", 0, 0, 0], ["O", "4i", 0.1908, 0, 0.0796], ["Se", "4i", 0.445, 0, 0.6797]], "relaxed_in": "r²SCAN", "starting_structure": "a calculated one from the Alexandria database"}, "ground_state": {"method": "r²SCAN", "program": "dft", "energy_above_hull_meV_per_atom": 131, "magnetic_order": "none"}, "notes_on_the_results": {"notes": ["The plasma frequency is 3.43 eV along b, 1.62 along c and 0.39 normal to the bc plane, with a root mean square of 2.20. On their own k-mesh, these sums have 0.20 states per eV and atom at the Fermi level.", "The resistivity times λ is 18.8 × 10⁻¹⁶ Ω m² along b, 77.1 along c and 1400 normal to the bc plane, with a harmonic mean of 44.9. A product of over 999 isn't given as a value, since it is only rough, and the k-mesh's noise can make it far too low."]}, "run_times": {"this_property": ["r²SCAN single point with band energies, 5 runs (7 atoms, 360 k-points): from 14 s (bands at 1,113 k-points) to 17 s (bands at 432 k-points) on 16 vCPUs (AMD EPYC), summing to 77 s.", "BoltzTraP2, band interpolation and Boltzmann transport, 3 runs (7 atoms, 1 band): from 2 s (152 irreducible k-points) to 5 s (1,113 irreducible k-points) on 4 vCPUs (AMD EPYC), summing to 9 s.", "Together these used 21 vCPU-minutes."]}}